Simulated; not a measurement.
{"formula": "AsP3", "space_group": "Cm", "property": "refractive index and optical absorption", "method": {"name": "r²SCAN+rVV10 by independent particles, moved to HSE06's gap, without excitons, local fields, phonons or spin–orbit coupling", "program": "dft"}, "notes": ["Coordinates of k are in the reciprocal axes of the conventional cell."], "caution": "Some of these results are doubtful; see the notes after them.", "structure": {"cell": {"a": 10.798, "b": 3.388, "c": 4.524, "beta": 91.86}, "sites": [["As", "2a", 0, 0, 0], ["P", "2a", 0.209, 0, 0.1915], ["P", "2a", 0.5108, 0, 0.6492], ["P", "2a", 0.708, 0, 0.5155]], "relaxed_in": "r²SCAN+rVV10", "starting_structure": "a calculated one from the Alexandria database"}, "values": {"refractive_index_at_589_nm": null, "onset_of_direct_absorption_at_1_per_μm_eV": null}, "ground_state": {"method": "r²SCAN+rVV10", "program": "dft", "energy_above_hull_meV_per_atom": 29, "magnetic_order": "none"}, "notes_on_the_results": {"notes": ["The unshifted direct gap is under 0.15 eV. The dipoles grow as one over that gap, and a shift doesn't shrink them, so the absorption near the edge can be far too high. So none of the figures in these notes is given as a value.", "Optical spectrum by independent particles, in the DFT code with r²SCAN+rVV10, without excitons, local fields, phonons or spin–orbit coupling. Every transition is moved up by 0.34 eV, which makes the least direct gap 0.44 eV, as in HSE06. That is also its band gap.", "The transition across r²SCAN+rVV10's least direct gap, at the zone-boundary point k = (1, 0, 0), is weak: its Kane energy 2|p|²/m is 0.75 eV, as a mean over polarisations. The first one at that point whose mean Kane energy is 1 eV or more lies 1.69 eV higher.", "Averaged over polarisations, absorption reaches 1 per μm (10⁴ cm⁻¹) at 0.44 eV, which is at the band gap of 0.44 eV, and 10 per μm at 2.23 eV. At 589 nm (2.10 eV) it is 4.8 per μm.", "Some polarisation reaches 1 per μm at 0.44 eV, and at 2.12 eV all of them do, a spread of 1.68 eV. The first polarisation lies along c and the last along b, 90° apart.", "Up to 7 eV, the mean ε₂, smoothed by 0.1 eV, has peaks of 3.3 at 0.6 eV and 20 at 4.8 eV.", "With the ions held, the mean permittivity is 13.51 in the static limit, for a long-wave index of 3.68 and a birefringence of 0.885. At 589 nm the mean refractive index is 4.02 (3.89 along a, 4.03 along b and 4.14 perpendicular to the ab plane), with a birefringence of 0.242. That photon's energy lies above the direct gap, so the index there is the real part of a complex one, and can change fast with the wavelength. The mean index rises by 0.2066 from 656 to 486 nm, for an Abbe number of 14.7, which doesn't count, since the crystal absorbs at or near those wavelengths.", "Sunlight (AM1.5G) offers 66.8 mA/cm² above the band gap of 0.44 eV, of which a film 500 nm thick on a mirror, with no reflection at its front, absorbs 61.9. With only the radiative loss of a perfect absorber with that gap, the film's efficiency would be 10.8%.", "The shift exceeds the gap that it corrects, so the strength of the absorption near the edge is uncertain. Local fields would lower the index and the absorption most for light polarised perpendicular to its layers.", "The remaining notes are on the crystal's structure and ground state.", "In r²SCAN+rVV10, a gap as narrow as this crystal's is often half the real one, or less."], "on_the_method": {"known_error": "Our tests don't cover a spectrum that fails its checks."}}, "run_times": {"this_property": ["HSE06 single point with band energies, 2 runs (4 atoms, 192 k-points): 12 s (bands at 2 k-points) and 12 s (bands at 5 k-points) on 16 vCPUs (AMD EPYC).", "r²SCAN+rVV10 single point with independent-particle optics (4 atoms, 384 k-points, 32 bands, k·p interpolation between the k-points): 25 s on 4 vCPUs (AMD EPYC).", "r²SCAN+rVV10 single point with independent-particle optics (4 atoms, 384 k-points, 1 k-point for the optics, 6 empty bands): 20 s on 4 vCPUs (AMD EPYC).", "Together these used 9.4 vCPU-minutes."]}}